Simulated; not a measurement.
{"formula": "Pd8PtZn2", "space_group": "C2/m", "property": "orbital make-up of the electronic states", "method": {"name": "r²SCAN, with Löwdin's projections of the states", "program": "our DFT code", "known_error": "In our tests on 61 crystals, our DFT code and VASP agreed within 0.05 eV on a centre and 1 point on a share nine times in ten, but another choice of orbitals often changes a share by 10 to 60% of itself, and typically moves a centre by 0.1 eV, or by 0.3 for an early metal's d and 0.7 for a metal's p."}, "notes": ["Our DFT code projects the states on free atoms' orbitals, made orthogonal by Löwdin's method, and our own script averages over energy, so counts and shares are approximate.", "A shell's centre is the mean energy of the middle 80% of its filled states, over all its element's atoms, and its marks are the means around their 10% and 90% points. Its count includes its share of the bonds, so a formally empty shell has one too.", "In our tests against measurement (in arXiv:1505.05245 and arXiv:2007.11150), r²SCAN put the d states of Zn and Cd 1.6 to 3.2 eV too high.", "Energies are from the Fermi level, and states are counted down to −12 eV, or −17 for Zn 3d. A shell may have gaps between its marks, so its centre is a mean and needn't be a level. Weight in a distant band can pull a mark far out, and the centre too.", "Densities of states are of both spins, and are converged to about 5%, except beside narrow peaks and in dips. Those at the Fermi level are averaged over about 0.1 eV, so beside a steep edge they take in its tail.", "The rest of the states lies in shells that aren't named, such as most elements' outer s, or in no orbital, as between the atoms. Most metals' empty p shells aren't projected on, so their neighbours' counts and shares take in part of that weight.", "These states are calculated without spin–orbit coupling, which would split Pt 5d."], "values": {"filled_shells": {"Pd 4d": {"electrons_per_atom": 9.4, "centre_eV": -2.59, "lower_mark_eV": -4.7, "upper_mark_eV": -0.6}, "Pt 5d": {"electrons_per_atom": 9.1, "centre_eV": -3.05, "lower_mark_eV": -5.2, "upper_mark_eV": -0.7}, "Zn 3d": {"electrons_per_atom": 10.0, "centre_eV": -6.97, "lower_mark_eV": -7.1, "upper_mark_eV": -6.2}}, "states_at_the_fermi_level_per_eV_per_atom": 1.08, "mean_states_per_eV_per_atom_in_ranges_from_the_fermi_level": {"−1.5 to 0 eV": 1.49, "−0.3 to 0 eV": 1.19, "0 to 0.3 eV": 0.72, "0 to 1.5 eV": 0.36}, "shares_at_the_fermi_level_percent": {"Pd 4d": 79, "Pt 5d": 13, "the rest": 9}, "states_at_the_fermi_level_per_eV_per_atom_of_its_element": {"Pd 4d": 1.16, "Pt 5d": 1.48, "Zn 3d": 0.01}}, "structure": {"cell": {"a": 13.997, "b": 3.915, "c": 6.095, "beta": 105.2}, "sites": [["Pd", "4i", 0.091, 0, 0.4501], ["Pd", "4i", 0.1824, 0, 0.9114], ["Pd", "4i", 0.2723, 0, 0.3663], ["Pd", "4i", 0.4554, 0, 0.2649], ["Pt", "2a", 0, 0, 0], ["Zn", "4i", 0.3623, 0, 0.8165]], "relaxed_in": "r²SCAN", "starting_structure": "a calculated one from the Alexandria database"}, "ground_state": {"method": "r²SCAN", "program": "our DFT code", "energy_above_hull_meV_per_atom": 13, "magnetic_order": "none"}, "notes_on_the_results": {"notes": ["Within 1.5 eV of the Fermi level the density of states, per eV and atom and averaged over about 0.1 eV, is highest (1.81) at the lower end of that range. Within 1.5 eV of the Fermi level it is lowest (0.25) at +0.45 eV."]}, "run_times": {"this_property": ["Our DFT code, r²SCAN single point with density of states (11 atoms, 600 k-points, 3,564-point k-mesh for the density of states): 75 s on 16 vCPUs (AMD EPYC)."]}}